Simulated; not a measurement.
{"formula": "Ag2GeSiS4", "space_group": "Pmn2_1", "property": "Raman spectrum", "method": {"name": "harmonic modes at Γ, from force constants, Born charges and Raman tensors by perturbation theory in r²SCAN, with Placzek's formula for a powder's areas at 532 nm and 300 K, off resonance", "program": "The DFT code, with our own scripts for the modes, their symmetries and their areas", "known_error": "In our tests on 40 insulators, half of 110 measured Raman lines were met within 1.4%, and nine in ten within 7%; the line of largest area was the one that is measured strongest in 8 of 10 crystals (whose spectra we took from memory), and no efficiency was set against a measured one."}, "notes": ["Strongest means of largest area. Widths aren't calculated, and a narrow line may stand taller.", "Only a few kinds of bond are examined in naming a mode's motion, so it may also stretch others.", "Stability away from Γ wasn't calculated.", "The remaining notes are on the crystal's structure and ground state.", "r²SCAN puts Cu's and Ag's filled d levels too high, so such a compound's gap is typically 0.6 to 1.1 eV too narrow, and can close."], "caution": "Some of these results are doubtful; see the notes after them.", "structure": {"cell": {"a": 8.786, "b": 6.511, "c": 6.09}, "sites": [["Ag", "4b", 0.2518, 0.1948, 0], ["Ge", "2a", 0, 0.2856, 0.4673], ["Si", "2a", 0, 0.6555, 0.9978], ["S", "2a", 0, 0.3481, 0.8667], ["S", "2a", 0, 0.6392, 0.3556], ["S", "4b", 0.2039, 0.8063, 0.9109]], "relaxed_in": "r²SCAN", "starting_structure": "a calculated one from the Alexandria database"}, "values": {"lines_allowed_by_symmetry": 45, "strongest_line_cm-1": 68, "strongest_line_percent_of_area": 23, "strongest_line_efficiency_1e-9_per_cm_per_sr": 3100, "total_efficiency_1e-9_per_cm_per_sr": 13000, "lines": [{"frequency_cm-1": 38, "symmetry": "A2", "area_percent_of_strongest": null, "kinetic_energy_and_motion": "Ag 87%"}, {"frequency_cm-1": 43, "symmetry": "A1", "area_percent_of_strongest": null, "kinetic_energy_and_motion": "Ag 83%"}, {"frequency_cm-1": 47, "symmetry": "A2", "area_percent_of_strongest": null, "kinetic_energy_and_motion": "Ag 87%"}, {"frequency_cm-1": 48, "symmetry": "B1", "area_percent_of_strongest": null, "kinetic_energy_and_motion": "Ag 94%"}, {"frequency_cm-1": 52, "symmetry": "B2", "area_percent_of_strongest": "<1", "kinetic_energy_and_motion": "Ag 76%"}, {"frequency_cm-1": 57, "symmetry": "A1", "area_percent_of_strongest": 5, "kinetic_energy_and_motion": "Ag 59%, Ge 25%"}, {"frequency_cm-1": 57, "symmetry": "A2", "area_percent_of_strongest": 50, "kinetic_energy_and_motion": "Ag 64%, S 27%"}, {"frequency_cm-1": 59, "symmetry": "B1", "area_percent_of_strongest": 1, "kinetic_energy_and_motion": "Ag 79%"}, {"frequency_cm-1": 62, "symmetry": "B1", "area_percent_of_strongest": "<1", "kinetic_energy_and_motion": "Ge 41%, Ag 40%, S 15%"}, {"frequency_cm-1": 64, "symmetry": "B2", "area_percent_of_strongest": "<1", "kinetic_energy_and_motion": "Ag 70%, Ge 16%"}, {"frequency_cm-1": 68, "symmetry": "A2", "area_percent_of_strongest": 100, "kinetic_energy_and_motion": "Ge 76%, Ag 20%; stretches Ge–S"}, {"frequency_cm-1": 84, "symmetry": "A2", "area_percent_of_strongest": "<1", "kinetic_energy_and_motion": "S 57%, Ag 18%"}, {"frequency_cm-1": 86, "symmetry": "B2", "area_percent_of_strongest": 4, "kinetic_energy_and_motion": "Ge 57%, Ag 23%, S 17%"}, {"frequency_cm-1": 87, "symmetry": "A1", "area_percent_of_strongest": 2, "kinetic_energy_and_motion": "Ge 43%, Ag 32%, S 17%"}, {"frequency_cm-1": 87, "symmetry": "B1", "area_percent_of_strongest": 8, "kinetic_energy_and_motion": "S 49%, Ge 31%, Ag 15%; stretches Ge–S"}, {"frequency_cm-1": 97, "symmetry": "B2", "area_percent_of_strongest": 5, "kinetic_energy_and_motion": "Ag 54%, Ge 25%, S 15%"}, {"frequency_cm-1": 98, "symmetry": "A1", "area_percent_of_strongest": 4, "kinetic_energy_and_motion": "Ge 44%, Ag 43%"}, {"frequency_cm-1": 142, "symmetry": "B2", "area_percent_of_strongest": 3, "kinetic_energy_and_motion": "S 51%, Ge 25%"}, {"frequency_cm-1": 146, "symmetry": "A1", "area_percent_of_strongest": 19, "kinetic_energy_and_motion": "S 62%, Ag 18%, Si 15%; stretches Ag–S"}, {"frequency_cm-1": 167, "symmetry": "A1", "area_percent_of_strongest": 7, "kinetic_energy_and_motion": "S 49%, Ge 26%"}, {"frequency_cm-1": 178, "symmetry": "A2", "area_percent_of_strongest": 3, "kinetic_energy_and_motion": "S 87%; turns SiS₄ groups"}, {"frequency_cm-1": 184, "symmetry": "B2", "area_percent_of_strongest": 2, "kinetic_energy_and_motion": "S 56%, Si 17%; shifts SiS₄ groups"}, {"frequency_cm-1": 198, "symmetry": "B1", "area_percent_of_strongest": 4, "kinetic_energy_and_motion": "S 80%; turns SiS₄ groups"}, {"frequency_cm-1": 211, "symmetry": "B1", "area_percent_of_strongest": "<1", "kinetic_energy_and_motion": "S 99%; turns SiS₄ groups"}, {"frequency_cm-1": 214, "symmetry": "A2", "area_percent_of_strongest": 6, "kinetic_energy_and_motion": "S 86%; turns SiS₄ groups"}, {"frequency_cm-1": 216, "symmetry": "A1", "area_percent_of_strongest": 48, "kinetic_energy_and_motion": "S 93%; bends SiS₄ groups"}, {"frequency_cm-1": 223, "symmetry": "B2", "area_percent_of_strongest": "<1", "kinetic_energy_and_motion": "S 85%; bends SiS₄ groups"}, {"frequency_cm-1": 227, "symmetry": "A2", "area_percent_of_strongest": 3, "kinetic_energy_and_motion": "S 94%; bends SiS₄ groups"}, {"frequency_cm-1": 241, "symmetry": "B2", "area_percent_of_strongest": "<1", "kinetic_energy_and_motion": "S 75%, Ge 17%; turns SiS₄ groups"}, {"frequency_cm-1": 246, "symmetry": "A1", "area_percent_of_strongest": 38, "kinetic_energy_and_motion": "S 70%, Ge 19%; stretches Ge–S"}, {"frequency_cm-1": 247, "symmetry": "B1", "area_percent_of_strongest": 2, "kinetic_energy_and_motion": "S 84%; bends SiS₄ groups"}, {"frequency_cm-1": 256, "symmetry": "B1", "area_percent_of_strongest": "<1", "kinetic_energy_and_motion": "S 92%; bends SiS₄ groups"}, {"frequency_cm-1": 264, "symmetry": "A1", "area_percent_of_strongest": 14, "kinetic_energy_and_motion": "S 82%; bends SiS₄ groups"}, {"frequency_cm-1": 271, "symmetry": "B2", "area_percent_of_strongest": 1, "kinetic_energy_and_motion": "S 88%; bends SiS₄ groups"}, {"frequency_cm-1": 273, "symmetry": "A2", "area_percent_of_strongest": "<1", "kinetic_energy_and_motion": "S 88%; bends SiS₄ groups"}, {"frequency_cm-1": 299, "symmetry": "B2", "area_percent_of_strongest": 2, "kinetic_energy_and_motion": "S 83%, Ge 16%; bends SiS₄ groups"}, {"frequency_cm-1": 299, "symmetry": "A1", "area_percent_of_strongest": 5, "kinetic_energy_and_motion": "S 84%; bends SiS₄ groups"}, {"frequency_cm-1": 384, "symmetry": "A1", "area_percent_of_strongest": 48, "kinetic_energy_and_motion": "S 95%; stretches Si–S symmetrically"}, {"frequency_cm-1": 385, "symmetry": "B2", "area_percent_of_strongest": "<1", "kinetic_energy_and_motion": "S 97%; stretches Si–S symmetrically"}, {"frequency_cm-1": 457, "symmetry": "A1", "area_percent_of_strongest": 9, "kinetic_energy_and_motion": "Si 56%, S 44%; stretches Si–S antisymmetrically"}, {"frequency_cm-1": 463, "symmetry": "B2", "area_percent_of_strongest": "<1", "kinetic_energy_and_motion": "Si 60%, S 40%; stretches Si–S antisymmetrically"}, {"frequency_cm-1": 490, "symmetry": "A1", "area_percent_of_strongest": 30, "kinetic_energy_and_motion": "Si 61%, S 39%; stretches Si–S antisymmetrically"}, {"frequency_cm-1": 505, "symmetry": "B1", "area_percent_of_strongest": 1, "kinetic_energy_and_motion": "Si 67%, S 33%; stretches Si–S antisymmetrically"}, {"frequency_cm-1": 509, "symmetry": "B2", "area_percent_of_strongest": "<1", "kinetic_energy_and_motion": "Si 63%, S 37%; stretches Si–S antisymmetrically"}, {"frequency_cm-1": 524, "symmetry": "A2", "area_percent_of_strongest": 5, "kinetic_energy_and_motion": "Si 66%, S 33%; stretches Si–S antisymmetrically"}], "optical_modes_by_where_symmetry_allows_them": {"Raman": "10A2", "Raman and infrared": "13A1 + 9B1 + 13B2"}, "mean_electronic_permittivity": 7.3}, "ground_state": {"method": "r²SCAN", "program": "dft", "energy_above_hull_meV_per_atom": 40, "magnetic_order": "none"}, "notes_on_the_results": {"notes": ["Its lines under 50 cm⁻¹ aren't counted among the strongest, in the shares or in the efficiencies. They lie close to the laser's own line, and their areas go nearly as the inverse square of an unsure frequency. As calculated, and in percent of the strongest line above 50 cm⁻¹, those areas are 3 at 38, 5 at 43, 9 at 47 and under 1 at 48 cm⁻¹.", "In the vibration at 68 cm⁻¹, with the largest move of an atom taken as 0.1 Å, the first-order changes of length include −0.02 to +0.02 Å for Si–S (2.11 to 2.18 Å long, and changing most at 2.11), −0.11 to +0.11 Å for Ge–S (2.40 to 2.69 Å long, and changing most at 2.69) and −0.03 to +0.03 Å for Ag–S (2.53 to 2.62 Å long, and changing most at 2.59).", "For the three strongest lines above 50 cm⁻¹, the sites with at least 15% of the kinetic energy are: Ge (76%) and Ag (20%) in the A2 line at 68 cm⁻¹; Ag (64%) and S3 (23%) in the A2 line at 57 cm⁻¹; S3 (38%), S2 (32%) and S1 (26%) in the A1 line at 384 cm⁻¹. An element's sites are numbered in the structure's order.", "With a least direct gap of only 2.17 eV in r²SCAN, the Raman strengths are rough, and in our test a gap of 1.2 eV gave ZnO the wrong strongest line. They grow fast as a gap narrows, so any error in the gap shows in them, and a laser of 2.33 eV that is near the real gap, or above it, gives other strengths, by resonance.", "Polar modes are given at their transverse frequencies, with only the Raman area that is scattered within about 15 cm⁻¹ of those. Their longitudinal and oblique waves scatter at other frequencies, up to 548 cm⁻¹, and are left out of the lines, the total and the shares."]}, "run_times": {"this_property": ["r²SCAN DFPT Γ-point phonons, permittivity and Born charges with their ground state (16 atoms, 54 k-points, 567-point k-mesh for the density and further k-points of its own for the field's response): 2.6 min on 16 vCPUs (AMD EPYC).", "r²SCAN DFPT Raman tensors and χ⁽²⁾ with their ground state (16 atoms, 48 k-points, 567-point k-mesh for the density and further k-points of its own for the field's response): 11 min on 16 vCPUs (AMD EPYC).", "Together these used 3.7 vCPU-hours."]}}